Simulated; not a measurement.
{"formula": "Cr2Ir3B5", "space_group": "Imm2", "property": "Mössbauer parameters", "of": {"nucleus": "193Ir"}, "method": {"name": "r²SCAN", "program": "our DFT code", "known_error": "These runs use our DFT code's usual PAW data, as the ground state did."}, "notes": ["The hyperfine field rests on the calculated magnetic order, leaves out its orbital and dipolar parts, which can be as large, and isn't given as a value. It has hardly been tested at this nucleus, and may be several times off.", "Spin–orbit coupling is left out, which can move the gradients at and beside Ir. In our tests it moved some heavy elements' by next to nothing, and Bi's in Bi₂Se₃ by over half.", "The gradients are those of the magnetic state, whose order, uneven filling of the orbitals or slight distortion can give a site a gradient or an asymmetry that the structure's symmetry forbids.", "The line was fitted to shifts from −2.26 to +0.26 mm/s, so one outside that range may be further off.", "The remaining notes are on the crystal's structure and ground state.", "r²SCAN puts the magnetic metals Cr, Fe and Co too low in energy beside many of their compounds, so one that has been made can seem unstable, most of all where that element is among its competing phases.", "r²SCAN can give a metal moments that are too large, or that the real one lacks, and can choose the wrong order."], "caution": "The crystal's structure or ground state is in some doubt; see the notes after the results.", "values": {"sites": {"Ir1": {"isomer_shift_mm_per_s": 0.35, "quadrupole_splitting_mm_per_s": 1.2, "Vzz_1e21_V_per_m2": 7.38, "asymmetry": 0.57, "Vzz_axis": "at 43° to its shortest bond (to B)", "contact_hyperfine_field_T": null}, "Ir2": {"isomer_shift_mm_per_s": 0.33, "quadrupole_splitting_mm_per_s": -2.24, "Vzz_1e21_V_per_m2": -13.6, "asymmetry": 0.63, "Vzz_axis": "along b", "contact_hyperfine_field_T": null}}, "mean_isomer_shift_mm_per_s": 0.33}, "structure": {"cell": {"a": 2.848, "b": 15.294, "c": 4.577}, "sites": [["Cr", "4d", 0, 0.3454, 0], ["Ir", "2a", 0, 0, 0.4876], ["Ir", "4d", 0, 0.0943, -0.0028], ["B", "2b", 0, 0.5, 0.3322], ["B", "4d", 0, 0.2197, 0.2007], ["B", "4d", 0, 0.221, 0.7997]], "relaxed_in": "r²SCAN", "starting_structure": "a guess, made by putting other elements into another crystal's structure, and relaxing or resizing it with learned potentials"}, "ground_state": {"method": "r²SCAN", "program": "our DFT code", "energy_above_hull_meV_per_atom": 42, "magnetic_order": "antiferromagnetic"}, "repeats": [{"of": "a Mössbauer calculation", "report": ["Where the record gives no value, any figure that this repeat has for it isn't a value either.", "Mössbauer parameters of ¹⁹³Ir, by VASP in r²SCAN, for the crystal at rest. Every atom is held where it was in our DFT code's calculation of the quadrupole splitting.", "Ir1: quadrupole splitting +1.33 mm/s, from Vzz = +8.02 along a and η = 0.69.", "Ir2: quadrupole splitting −3.27 mm/s, from Vzz = −20.2 at 19° to its shortest bond (to B) and η = 0.55.", "Vzz is in 10²¹ V/m², and the splitting is for Q = +751 mb.", "Spin–orbit coupling is left out, which can move the gradients at and beside Ir.", "By ABINIT in r²SCAN, with every atom held where it was in our DFT code's calculation, the isomer shift of ¹⁹³Ir is +0.35 mm/s at Ir1 and +0.34 mm/s at Ir2, with a mean of +0.35. ABINIT freezes the core electrons, so it has a straight-line calibration of its own, which misses 7 measured sites by 0.18 mm/s on average.", "ABINIT's shift is for our DFT code's structure, and comes from a line of its own, fitted to nearly the same measured crystals. The number of sites follows from the structure, which the repeat holds, so it isn't checked.", "In our repeats of about 150 crystals, VASP's gradients of over 10²¹ V/m² at Os to Hg differed in size from those of our DFT code by a median 19%, and were the larger four times in five."]}], "notes_on_the_results": {"notes": ["The parameters are for atoms at rest. Velocities are for the γ ray of 73 keV. The splitting has the sign of eQVzz, for the ground level's tabulated quadrupole moment Q of +751 mb (Stone, IAEA, INDC(NDS)-0833, 2021). A site's number counts its element's sites in the structure's order.", "At Ir1 the calculation gives a contact hyperfine field of size 0.6 T.", "At Ir2 the calculation gives a contact hyperfine field of size 1.2 T.", "By Löwdin's projections in our DFT code, Ir1's d orbitals hold 7.84 electrons, and dxy + dx²−y² − (dxz + dyz)/2 − dz² is 0.00, with z along the axis of Vzz; Ir2's d orbitals hold 7.76 electrons, and dxy + dx²−y² − (dxz + dyz)/2 − dz² is +0.18, with z along the axis of Vzz. These counts move charge from anions to cations, so they compare only between sites with like neighbours, and to about 0.03 electron. A positive imbalance makes Vzz more positive, but uneven p orbitals, which aren't counted, often outweigh it.", "The isomer shift is against Ir metal, from the density at the nucleus by a straight line that is fitted to the measured shifts of 7 sites. So few sites make the known error itself unsure, and five of them are complex ions, which we calculated in salts of our own choice.", "The remaining notes are on the crystal's structure and ground state.", "In its magnetic order, a distortion strains the crystal by up to 0.2%, which is averaged out in the structure that is given."]}, "run_times": {"this_property": ["Our DFT code, r²SCAN single point with electric field gradients (20 atoms, 1,029 k-points, spin-polarised): 4.3 min on 16 vCPUs (Intel Xeon).", "Our DFT code, r²SCAN single point with electric field gradients on a coarser k-mesh as a check (20 atoms, 540 k-points, spin-polarised): 65 s on 16 vCPUs (Intel Xeon).", "Our DFT code, r²SCAN single point (20 atoms, 540 k-points, spin-polarised): 2.1 min on 16 vCPUs (AMD EPYC).", "Together these used 2.0 vCPU-hours."]}}